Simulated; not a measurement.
{"formula": "Nb2OTe4Cl10", "space_group": "P-1", "property": "refractive index and optical absorption", "method": {"name": "r²SCAN+rVV10 by independent particles, moved to HSE06's gap, without excitons, local fields, phonons or spin–orbit coupling", "program": "dft", "known_error": "In our tests on three crystals of molecules or rare-gas atoms the refractive index was 6 to 9% too high, partly because their relaxed cells are denser than the measured ones."}, "notes": ["If p, d or f levels of Te form a band edge, spin–orbit coupling mixes them, which can brighten a weak or forbidden transition, though not one that parity forbids, and can shrink the spread between polarisations.", "The onsets rest on HSE06's gap, which is too narrow in such crystals, and leave out excitons, which lower a real edge and so take back much of that error, or reverse it. In our two tests, that gap lay 0.3 and 0.4 eV above the measured edge of absorption.", "Coordinates of k are in the reciprocal axes of the conventional cell."], "caution": "The crystal's structure or ground state is in some doubt; see the notes after the results.", "values": {"refractive_index_at_long_wavelengths": 2.58, "electronic_permittivity": 6.74, "refractive_index_at_589_nm": 2.28, "refractive_index_at_589_nm_by_polarisation": {"at 26° from b": 1.92, "at 37° from a": 2.46, "at 46° from c": 2.5}, "birefringence_at_long_wavelengths": 0.634, "birefringence_at_589_nm": 0.582, "abbe_number": null, "onset_of_direct_absorption_at_1_per_μm_eV": 1.62, "onset_above_band_gap_eV": 0.16, "onset_of_direct_absorption_at_10_per_μm_eV": 1.74, "direct_absorption_at_589_nm_per_μm": 21, "efficiency_of_an_ideal_solar_cell_0.5_μm_thick_by_direct_absorption_percent": 26.3}, "structure": {"cell": {"a": 6.454, "b": 8.559, "c": 8.922, "alpha": 80.17, "beta": 85.29, "gamma": 73.29}, "sites": [["Nb", "2i", 0.0103, 0.1455, 0.1336], ["O", "1a", 0, 0, 0], ["Te", "2i", 0.3176, 0.5954, 0.3298], ["Te", "2i", 0.4195, 0.3012, 0.5139], ["Cl", "2i", 0.0257, 0.3324, 0.311], ["Cl", "2i", 0.1225, 0.0193, 0.6601], ["Cl", "2i", 0.1587, 0.3046, 0.9398], ["Cl", "2i", 0.3438, 0.6971, 0.9207], ["Cl", "2i", 0.3704, 0.9814, 0.2033]], "relaxed_in": "r²SCAN+rVV10", "starting_structure": "a calculated one from the Materials Project"}, "ground_state": {"method": "r²SCAN+rVV10", "program": "dft", "energy_above_hull_meV_per_atom": 0, "magnetic_order": "none"}, "notes_on_the_results": {"notes": ["Every transition is moved up by 0.38 eV, which makes the least direct gap 1.62 eV, as in HSE06. The band gap in HSE06 is 1.45 eV, and without phonons nothing is absorbed between the two.", "The transition across r²SCAN+rVV10's least direct gap, at a point near k = (0, 0.12, 0.31), is weak: its Kane energy 2|p|²/m is 0.40 eV, as a mean over polarisations. The first transition at that point whose mean Kane energy is 1 eV or more lies 1.85 eV higher.", "Some polarisation reaches 1 per μm at 1.62 eV, and at 1.82 eV all of them do, a spread of 0.20 eV. The first polarisation lies at 49° from c and the last at 49° from a, 88° apart.", "Up to 9 eV, the mean ε₂, smoothed by 0.1 eV, has 5 peaks, of which the lowest in energy and the most prominent are 6.2 at 1.9 eV, 8.3 at 3.5 eV, 5.1 at 5.5 eV and 3.7 at 8.3 eV.", "Light of 589 nm lies above the direct gap, so the index there is the real part of a complex one, which we haven't tested and which can change fast with the wavelength. The mean index doesn't rise from 656 nm to 486, where it is 3.04 and 2.72, so it has no Abbe number.", "The mean indices, the absorption, its onsets and the efficiency are from n and k averaged over the three principal polarisations, whose permittivities are the eigenvalues of the complex tensor. The electronic permittivity is the mean of those eigenvalues in the static limit, and so needn't be the mean index squared. At 589 nm the three polarisations have indices of 1.68, 2.47 and 2.68, and coefficients 4πk/λ of 15, 0.69 and 48 per μm. The principal polarisations aren't all linear here, so their indices differ from those of linear ones, which give the birefringence. The onsets that are given for single polarisations are for linear ones, which needn't be these. Where the polarisations differ much, a real film or powder can be far from their mean, depending on its grains' size and orientation.", "Sunlight (AM1.5G) offers 30.7 mA/cm² above the band gap of 1.45 eV, of which a film 500 nm thick on a mirror, with no reflection at its front, absorbs 24.8 by direct transitions. With only the radiative loss of a perfect absorber with that gap, a film's efficiency would be 26.3%.", "Spin–orbit coupling, which is left out, widens the band gap by 0.07 eV, but hardly changes the least direct one.", "The remaining notes are on the crystal's structure and ground state.", "In our tests on crystals of molecules, so narrow a gap in r²SCAN+rVV10 was typically 25 to 40% narrower than HSE06's."]}, "run_times": {"this_property": ["HSE06 single point with band energies (17 atoms, 40 k-points, bands at 6 k-points): 26 s on 32 vCPUs (AMD EPYC).", "r²SCAN+rVV10 single point with independent-particle optics (17 atoms, 45 k-points, 176 bands, k·p interpolation between the k-points): 31 s on 16 vCPUs (AMD EPYC).", "r²SCAN+rVV10 single point with independent-particle optics (17 atoms, 45 k-points, 1 k-point for the optics, 37 empty bands): 26 s on 16 vCPUs (Intel Xeon).", "Together these used 29 vCPU-minutes."]}}